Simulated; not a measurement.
{"kind": "a ferroelectric domain wall in a random alloy", "material": "Al₀.₃₃₃Ga₀.₆₆₇N", "phase": "wurtzite (P6₃mc), whose non-polar parent has flat hexagonal layers. That phase is assumed, and needn't be the stable one, nor switch in practice", "condition": "on its own relaxed lattice", "wall": "180° wall on (21-30), an IDB* with a kink every 2½ cells, whose step moves those kinks", "method": "Plane-wave PAW DFT at 0 K, with no applied field and no zero-point energy, in the DFT code, whose builds are named with the runs below. The main method is r²SCAN+rVV10, on whose forces the structures were relaxed. The periodic cell has 216 sites and two walls, and is 28 Å long. It holds one random arrangement (number 3), with the guests spread evenly over the planes, and its lattice is the single domain's, relaxed in the host's shape. The wall's energy is the mean of four walls, from two cells in which the domains have changed places, so that the alloy's local preference for either domain cancels. One wall was then put at four places, 1.0 Å apart, which climbing elastic bands join. The learned potential PET-MAD proposed starts and steps. It relaxed 6 shaken copies of each single domain, 11 of each place of the wall and several starting paths for each band, and DFT tried the lowest. A copy of a single domain in which a row had reversed wasn't counted, though in a rich alloy one can be lower. The values in r²SCAN, PBEsol, LDA and HSE06 are single points on the main method's structures, stretched as each one's lattice of the pure host is, which tend to agree better than separate relaxations would. In a rich alloy the pure host's stretch leaves the other methods under stress. The DFT code's energies are on a shifted 2×2×1 k-mesh, at a cutoff of 540 eV (510 in HSE06). Its search for lower electronic states was on for each of those points, which were closed shells, without spin. Each step reverses only two columns, so its barrier goes by the few cations in those, and no mean is given.", "numerical_checks": "One arrangement in a small cell is only a sample. Along one series of AlScN the wall's energy strayed from a smooth trend by up to about 20%. Barriers hold only for the cell that is named, since in AlN eight lone defects' effects on one changed by 100% of their mean size, on average, in a cell of twice the area.", "series": ["The 180° wall on (21-30), an IDB* with a kink every 2½ cells, whose step moves those kinks, in AlN alloyed with Ga, in arrangement 3, changing the share of its Al that is replaced", "The 180° wall on (21-30), an IDB* with a kink every 2½ cells, whose step moves those kinks, in AlN with about 67% of its Al replaced, in arrangement 3, changing the guests"], "lab_check": "No measured barrier or binding energy was found, nor any directly measured wall energy, so those are unchecked. The main method met five of six marks on walls' structure and gap, which were set beforehand. At GaN's (10-10) wall one domain's Ga layers lie 7.5 pm along c from the other's N layers, against a measured 8 ± 1 (7% less), and the wall expands by 4.7 pm, against 0 ± 4, which is the miss (1.7% of the planes' spacing; Labat et al., doi:10.1021/acsnano.5b03857). That plane is lower than (11-20), as is seen. The gap there is unchanged within 0.4%, where luminescence suggests a fall of 0.55% (arXiv:1607.04036). That met its mark only barely, so small changes of a gap shouldn't be trusted. In GaN with 31% Sc, the steps between facing columns are 2% larger for the metals, and 15% smaller for N, than those imaged in a film that its authors modelled at that share (arXiv:2312.08645).", "wall_energy_mJ_per_m2": {"r²SCAN+rVV10": 365, "r²SCAN": 347, "PBEsol": 345, "LDA": 370, "HSE06": 343}, "agreement": "The methods agree on the sign of the wall's energy, and span 7% of the largest value.", "frame": "The wall lies in the xy plane, with the domain A above it and B below, and a step moves it upwards, so that B grows. From the non-polar parent, A's cations are shifted against its anions towards +x, and B's towards −x, and at a 90° wall both towards +z as well. A row is a line of atoms along x.", "steps": [{"band": 1, "cations_in_the_rows_that_reverse": {"Al": 2, "Ga": 2}, "barrier_upwards_and_downwards_eV": {"r²SCAN+rVV10": [1.158, 1.195], "r²SCAN": [1.16, 1.195], "PBEsol": [1.073, 1.108], "LDA": [1.115, 1.141], "HSE06": [1.16, 1.187]}}, {"band": 2, "cations_in_the_rows_that_reverse": {"Al": 1, "Ga": 3}, "barrier_upwards_and_downwards_eV": {"r²SCAN+rVV10": [1.159, 1.104], "r²SCAN": [1.163, 1.107], "PBEsol": [1.08, 1.028], "LDA": [1.118, 1.073], "HSE06": [1.162, 1.108]}}, {"band": 3, "cations_in_the_rows_that_reverse": {"Ga": 3, "Al": 1}, "barrier_upwards_and_downwards_eV": {"r²SCAN+rVV10": [1.135, 1.172], "r²SCAN": [1.138, 1.176], "PBEsol": [1.061, 1.094], "LDA": [1.105, 1.132], "HSE06": [1.141, 1.178]}}], "in_r²SCAN+rVV10": {"lattice_Å": {"a": 3.151, "c": 5.115}, "shift_between_the_domains_as_a_share_of_the_pure_host's": 1.063, "wall's_area_in_the_cell_Å2": 85.3, "pure_host's_wall_energy_mJ_per_m2": 292, "bonds_and_charges": {"about": "An ion's neighbours are the counter-ions within 1.27 times the mean of its three shortest bonds.", "in_a_single_domain": {"Ga": {"ions_by_number_of_neighbours": {"4": 72}, "shortest_mean_longest_bond_Å": [1.93, 1.943, 1.964], "least_and_most_Bader_charge": [1.66, 1.67]}, "N": {"least_and_most_Bader_charge": [-2.28, -1.67]}, "Al": {"ions_by_number_of_neighbours": {"4": 36}, "shortest_mean_longest_bond_Å": [1.88, 1.892, 1.909], "least_and_most_Bader_charge": [2.5, 2.5]}}, "within_2.9_Å_of_the_walls": {"Ga": {"ions_by_number_of_neighbours": {"4": 33}, "shortest_mean_longest_bond_Å": [1.897, 1.937, 1.995], "least_and_most_Bader_charge": [1.66, 1.68]}, "N": {"least_and_most_Bader_charge": [-2.29, -1.67]}, "Al": {"ions_by_number_of_neighbours": {"4": 15}, "shortest_mean_longest_bond_Å": [1.854, 1.885, 1.925], "least_and_most_Bader_charge": [2.5, 2.5]}}}}, "gap_on_the_k-mesh,_which_misses_Γ,_in_a_single_domain_and_with_the_walls_eV": {"r²SCAN+rVV10": [4.01, 3.98], "HSE06": [4.88, 4.86]}, "structure_in_r²SCAN+rVV10": {"about": "The atoms within 2.9 Å of the plane where the domains were joined, in Å.", "cell": [[10.23, 0.0, 0.0], [0.0, 8.336, 0.0], [0.003, 2.973, 27.944]], "atoms": ["Ga -0.449 2.386 -2.760", "N 2.740 2.391 -2.774", "Ga 4.683 2.386 -2.784", "N 7.838 2.425 -2.781", "Ga 2.090 4.173 -2.421", "N 0.148 4.204 -2.416", "Al 7.257 4.179 -2.426", "N 5.368 4.165 -2.439", "Al -0.436 7.733 -1.732", "N 2.733 7.722 -1.779", "Ga 4.672 7.740 -1.740", "N 7.906 7.708 -1.722", "Ga 2.116 1.171 -1.433", "N 0.124 1.152 -1.393", "Ga 7.275 1.166 -1.442", "N 5.295 1.183 -1.428", "Al -0.450 4.800 -0.732", "N 2.754 4.768 -0.725", "Ga 4.725 4.783 -0.732", "N 7.867 4.812 -0.765", "Ga 2.125 6.526 -0.394", "N 0.145 6.534 -0.411", "Al 7.266 6.540 -0.394", "N 5.359 6.546 -0.402", "Al 0.243 1.806 0.378", "N 2.149 1.782 0.405", "Ga 5.383 1.801 0.403", "N 7.357 1.763 0.403", "Ga 2.811 3.531 0.759", "N -0.313 3.558 0.684", "Ga 7.922 3.552 0.726", "N 4.788 3.566 0.784", "Ga 0.234 7.168 1.426", "N 2.223 7.117 1.453", "Ga 5.387 7.143 1.446", "N 7.377 7.180 1.381", "Ga 2.821 0.580 1.742", "N -0.383 0.636 1.713", "Al 7.961 0.587 1.719", "N 4.750 0.588 1.747", "Ga 0.291 4.167 2.418", "N 2.239 4.186 2.482", "Al 5.368 4.170 2.453", "N 7.258 4.174 2.428", "Al 2.848 5.946 2.767", "N -0.369 5.946 2.774", "Ga 7.928 5.960 2.762", "N 4.748 5.923 2.810"]}, "run_times": ["r²SCAN+rVV10 relaxation of the unit cell, with starts or steps proposed by the learned potential PET-MAD, and its Berry phases (4 atoms): 26 s on 8 vCPUs (AMD EPYC).", "r²SCAN+rVV10 relaxations and elastic bands of a clean wall in the DFT code, with starts or steps proposed by the learned potential PET-MAD (108 atoms): 710 s on 8 vCPUs (AMD EPYC).", "r²SCAN+rVV10 single points, with a search for lower electronic states (108 atoms): 142 s on 8 vCPUs (AMD EPYC).", "r²SCAN+rVV10 relaxations of the alloy's two single domains, in the DFT code, with starts or steps proposed by the learned potential PET-MAD (216 atoms): 327 s on 16 vCPUs (Intel Xeon).", "r²SCAN+rVV10 relaxations of the alloy with the wall at one place, in the DFT code, with starts or steps proposed by the learned potential PET-MAD, 5 runs (216 atoms): 262 to 601 s each on 16 vCPUs (AMD EPYC, Intel Xeon).", "r²SCAN+rVV10 elastic bands of one step of the wall, in the DFT code, with starts or steps proposed by the learned potential PET-MAD, 3 runs (216 atoms): 929 to 2,795 s each on 16 vCPUs (AMD EPYC, Intel Xeon).", "r²SCAN+rVV10 single points, with a search for lower electronic states (216 atoms): 599 s on 16 vCPUs (AMD EPYC).", "r²SCAN relaxation of the unit cell, with starts or steps proposed by the learned potential PET-MAD, and its Berry phases (4 atoms): 22 s on 8 vCPUs (AMD EPYC).", "r²SCAN single points, with a search for lower electronic states (216 atoms): 821 s on 16 vCPUs (AMD EPYC).", "PBEsol relaxation of the unit cell, with starts or steps proposed by the learned potential PET-MAD, and its Berry phases (4 atoms): 20 s on 8 vCPUs (AMD EPYC).", "PBEsol single points, with a search for lower electronic states (216 atoms): 1,271 s on 16 vCPUs (Intel Xeon).", "LDA relaxation of the unit cell, with starts or steps proposed by the learned potential PET-MAD, and its Berry phases (4 atoms): 17 s on 8 vCPUs (AMD EPYC).", "LDA single points, with a search for lower electronic states (216 atoms): 351 s on 16 vCPUs (AMD EPYC).", "HSE06 relaxation of the unit cell, with starts or steps proposed by the learned potential PET-MAD (4 atoms): 19 s on 8 vCPUs (AMD EPYC).", "HSE06 single points, with a search for lower electronic states (216 atoms): 15,340 s on 16 vCPUs (Intel Xeon)."]}